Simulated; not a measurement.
{"formula": "C11H16Cl3N5Pd", "space_group": "P-1", "property": "point defect", "of": {"defect": "F on Cl's site", "site": ["Cl", "2i", 0.0538, 0.889, 0.7851]}, "method": {"name": "r²SCAN+rVV10 supercell at one k-point, searched from several starting structures in PBEsol, corrected for its size, and set against HSE06's band edges", "program": "VASP 6.6.1, with our DFT code for the band edges and the permittivity, and pydefect 0.10.1 for the correction"}, "notes": ["Charges from +2 to −2 were calculated, in a supercell of 144 atoms whose images lie 11.0 Å apart. There, at one mean-value k-point, away from Γ, VASP relaxed 16 defect structures with PBEsol, and then, with r²SCAN+rVV10, the best at each charge that the defect held. A relaxation stops, often at its first step in the second functional, once it is predicted to gain under 4 meV more in the first or 8 meV in the second, and that gain is counted. One that runs out of steps may have up to 50 meV left. The size correction (after Kumagai and Oba) uses a static permittivity of 3.1 to 4.5 by axis. Of three sites it is on the one that is lowest at a charge of 0, by 0.52 and 0.64 eV in PBEsol. Its other charges were started only there, and on another site its levels may differ.", "An electron that might trap itself beside it wasn't sought. Only the nearest neighbours are listed, so longer bonds may be left out.", "The remaining notes are on the crystal's structure and ground state.", "In a crystal of molecules, the gap in r²SCAN+rVV10 was typically 35 to 45% narrower than by G₀W₀ in our tests."], "caution": "Some of these results are doubtful; see the notes after them.", "structure": {"cell": {"a": 8.2, "b": 8.446, "c": 11.504, "alpha": 79.25, "beta": 67.91, "gamma": 82.27}, "sites": [["Pd", "2i", 0.1022, 0.3167, 0.4334], ["C", "2i", 0.0083, 0.2031, 0.9653], ["C", "2i", 0.0507, 0.2225, 0.0675], ["C", "2i", 0.0933, 0.2885, 0.8464], ["C", "2i", 0.1764, 0.3273, 0.0528], ["C", "2i", 0.2137, 0.5765, 0.6358], ["C", "2i", 0.2132, 0.4005, 0.8312], ["C", "2i", 0.2547, 0.4183, 0.9352], ["C", "2i", 0.2668, 0.7812, 0.444], ["C", "2i", 0.3538, 0.8976, 0.1489], ["C", "2i", 0.378, 0.9776, 0.2492], ["C", "2i", 0.461, 0.9243, 0.8058], ["N", "2i", 0.0506, 0.5617, 0.6541], ["N", "2i", 0.1038, 0.803, 0.4496], ["N", "2i", 0.2973, 0.4944, 0.7135], ["N", "2i", 0.3174, 0.6767, 0.5346], ["N", "2i", 0.4004, 0.8562, 0.3515], ["H", "2i", -0.0138, 0.4863, 0.733], ["H", "2i", 0.088, 0.8803, 0.0228], ["H", "2i", 0.0835, 0.8863, 0.3799], ["H", "2i", 0.0711, 0.2626, 0.765], ["H", "2i", 0.2119, 0.3395, 0.1323], ["H", "2i", 0.2454, 0.8181, 0.1894], ["H", "2i", 0.2618, 0.0589, 0.2904], ["H", "2i", 0.3496, 0.5035, 0.9235], ["H", "2i", 0.3284, 0.9898, 0.0765], ["H", "2i", 0.3421, 1.0026, 0.8446], ["H", "2i", 0.4186, 0.5292, 0.7009], ["H", "2i", 0.4427, 0.6861, 0.5293], ["H", "2i", 0.4471, 0.8668, 0.733], ["H", "2i", 0.4737, 0.8241, 0.1039], ["H", "2i", 0.4732, 0.8301, 0.8817], ["H", "2i", 0.4835, 0.151, 0.6345], ["Cl", "2i", 0.0538, 0.889, 0.7851], ["Cl", "2i", 0.2847, 0.1676, 0.5342], ["Cl", "2i", 0.3294, 0.4635, 0.284]], "relaxed_in": "r²SCAN+rVV10", "starting_structure": "a measured one from the Crystallography Open Database"}, "values": {"stable_charges": null, "transition_levels": null, "formation_energy_with_fermi_level_at_valence_band_top_eV": null, "formation_energy_with_fermi_level_in_mid_gap_eV": null}, "ground_state": {"method": "r²SCAN+rVV10", "program": "our DFT code", "energy_above_hull_meV_per_atom": 199, "magnetic_order": "none"}, "notes_on_the_results": {"notes": ["The band edges are HSE06's, by our DFT code, 3.9 eV apart. Aligned by the mean electrostatic potential, HSE06's valence-band top lies 0.69 eV below r²SCAN+rVV10's, and its conduction-band bottom 0.66 eV above r²SCAN+rVV10's, whose gap is 2.51 eV with the supercell's settings. Unless it is said below, a deep level stays put while those edges move, so its depth changes by that edge's shift.", "The defect's levels aren't settled, since at a charge of −2 a run didn't finish or didn't settle.", "The study goes on without counting those runs of the defect, so none of the numbers below is settled. That leaves no calculated state at a charge of −2, though one there may be stable. It may lie far lower, so any formation energy below may be far too high, and any charge beyond those that were calculated is a guess. The states that are counted give no level in the gap.", "At a charge of 0, it has 1 C at 1.37 Å, where Cl had 1 C at 1.74 Å, and lies 0.4 Å off the site.", "Formation energy, not settled: −0.02 eV with the Fermi level in mid-gap (−0.02 eV at the valence-band top and −0.02 eV at the conduction-band bottom), with chemical potentials, counted from the elements at 0 K, of −3.87 eV for F and −2.33 eV for Cl, in equilibrium with elemental C, elemental Pd, solid C₃H₆N₆, solid NH₄Cl from the Materials Project, solid Pd(NH₃)₄Cl₂·4NH₃ and solid NH₄F·NH₃ from the Materials Project. By these energies the crystal can't form from Cl₂, H₂ and N₂ at 1000 K and 1 bar (−1.20 eV for Cl, −0.71 eV for H and −1.03 eV for N), so, of the growths that its competing phases allow, the one that needs the least of those gases is taken, whether or not it is the best. Where the energy is below zero, the defect would form until it had moved the Fermi level. These energies put the crystal 199 meV per atom above its competing phases of other formulas, so it is taken as level with them, which narrows the chemical potentials' range or fixes them.", "At a charge of −2 at least one starting structure didn't settle, or rearranged the whole cell, and is left out.", "The remaining notes are on the crystal's structure and ground state.", "Its volume ends 7% smaller than in the measured structure from which it began. The calculation leaves out thermal and zero-point expansion."], "on_the_method": {"known_error": "This sort of defect wasn't checked systematically, but donors' levels deeper than 0.1 eV were 0.4 eV from measured ones on average, and anion vacancies' 0.6 eV; formation energies were 0.5 eV off for Schottky and Frenkel pairs, nearly all in halides, and a like calculation of neutral oxygen vacancies was 0.8 eV off."}}, "run_times": {"this_property": ["Our DFT code, r²SCAN single point, 2 runs (72 atoms): 17 s (18 k-points) and 48 s (72 k-points) on 16 vCPUs (Intel Xeon).", "Our DFT code, r²SCAN single point with band energies, 4 runs (72 atoms): from 16 s (36 k-points, bands at 4 k-points) to 73 s (18 k-points, bands at 60 k-points) on 16 vCPUs, summing to 3.2 min.", "Our DFT code, HSE06 single point with band energies (72 atoms, 12 k-points, bands at 3 k-points): 5.2 min on 32 vCPUs (Intel Xeon).", "Our DFT code, r²SCAN DFPT Γ-point phonons, permittivity and Born charges with their ground state (72 atoms, 24 k-points, further k-points of its own for the field's response): 7.3 min on 16 vCPUs (Intel Xeon).", "pydefect, finite-size charge corrections, 9 runs: 2 to 4 s each on 4 vCPUs (Intel Xeon), summing to 21 s.", "Its runs, timed or not, include those on the perfect crystal, and any on an element, but not those behind its hull of competing phases."]}}